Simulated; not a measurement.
{"formula": "BaScP", "space_group": "P4/nmm", "property": "one free layer's structure and bands, and the energy to peel it off the crystal", "method": {"name": "r²SCAN+rVV10", "program": "dft", "known_error": "Layers with moments or a Hubbard U are all but untested against measurement, and in our tests of r²SCAN+rVV10 on others its exfoliation energies lay within the wide scatter of measurements for three crystals and 35% under the one measurement for a fourth, and of gapless layers only graphene has been compared, whose work function it put 0.3 eV too low."}, "notes": ["The layer's values leave out spin–orbit coupling.", "The free layer keeps the order of spins that it has within the crystal, and no other was tried.", "r²SCAN can give a metal moments that the real one lacks, so the layer's may be false, and so may the bands that it has with them.", "The layer was relaxed with about 14 Å of vacuum between its images, keeping its symmetry, and wasn't tested for distortions or unstable vibrations. Its cell is converged to about 0.3% by its stress, with any steps made between relaxations in fixed cells.", "The space group and the ground state are the bulk crystal's, as are the sizes of the errors in the later notes, though their warnings about the method hold for the layer too."], "caution": "Some of these results are doubtful; see the notes after them.", "structure": {"free_layer": {"layer_group_in_its_standard_setting": "p4/nmm", "cell": {"a": 4.232, "b": 4.232, "gamma": 90.0}, "columns": ["element", "x", "y", "height_Å", "moment_within_its_sphere_μB"], "atoms": [["Ba", 0.5, 0.5, -3.104, -0.03], ["Ba", 0.0, 0.0, 3.104, -0.03], ["Sc", 0.0, 0.5, 0.0, 0.12], ["Sc", 0.5, 0.0, 0.0, 0.12], ["P", 0.0, 0.0, -1.693, -0.01], ["P", 0.5, 0.5, 1.693, -0.01]], "relaxed_in": "r²SCAN+rVV10"}, "bulk_crystal": {"origin_choice": 2, "cell": {"a": 4.261, "c": 10.315}, "sites": [["Ba", "2c", 0.25, 0.25, 0.3075], ["Sc", "2a", 0.75, 0.25, 0], ["P", "2c", 0.25, 0.25, 0.8422]], "relaxed_in": "r²SCAN+rVV10", "starting_structure": "a calculated one from the Alexandria database"}}, "values": {"exfoliation_energy_meV_per_Å2": 43.6, "exfoliation_energy_meV_per_atom": 132, "layer_band_gap_eV": 0.0, "layer_states_at_fermi_level_per_eV_per_atom": 0.51, "layer_work_function_eV": 2.84, "layer_magnetic_order": "ferromagnetic", "layer_net_moment_μB_per_formula_unit": 0.15, "layer_thickness_between_outermost_nuclei_Å": 6.21, "layer_strain_when_freed_percent": -0.7, "layer_spacing_in_the_crystal_Å": 10.32, "shortest_contact_between_layers_Å": 4.99}, "ground_state": {"method": "r²SCAN+rVV10", "program": "dft", "energy_above_hull_meV_per_atom": 41, "magnetic_order": "ferromagnetic"}, "notes_on_the_results": {"notes": ["Those differ slightly, which adds to the error of any difference between the runs, and can by itself fail a check.", "The shortest contact between the crystal's layers is Ba–Ba, which may be partly a chemical bond, unlike those in the van der Waals crystals of our tests.", "The remaining notes are on the crystal's structure and ground state.", "DFT often gives a metal weak moments that the real one lacks, so this one's may not be real."]}, "run_times": {"this_property": ["r²SCAN+rVV10 single point, 2 runs (6 atoms, 1,183 k-points, spin-polarised): 25 to 38 s each on 16 vCPUs (AMD EPYC).", "r²SCAN+rVV10 single point, 2 runs (6 atoms, 169 k-points, spin-polarised, cell with vacuum): 97 to 99 s each on 4 vCPUs (AMD EPYC).", "r²SCAN+rVV10 relaxation in a fixed cell, 3 runs (6 atoms, 169 k-points, spin-polarised, cell with vacuum): from 46 s (4 steps) to 1.9 min (3 steps) on 16 vCPUs (AMD EPYC), summing to 4.1 min.", "r²SCAN+rVV10 single point with band energies (6 atoms, 169 k-points, bands at 77 k-points, spin-polarised, cell with vacuum): 42 s on 16 vCPUs (AMD EPYC).", "Together these used 1.8 vCPU-hours."]}}